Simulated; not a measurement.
{"formula": "HoBi2O4Br", "space_group": "P4/mmm", "property": "surface energy and band edges", "of": {"face": "(0 0 1)", "termination": "half a plane of Br, with Bi at 2.15 Å beneath it as cut"}, "method": {"name": "r²SCAN on a slab, with HSE06 for the band edges that are marked so", "program": "our DFT code", "known_error": "In our tests on ten faces, ionisation energies were on average 0.4 eV off in HSE06 and 0.8 in r²SCAN, and up to 1.1 and 1.7 too low (MgO), and seven faces' affinities 0.3 and 0.4 eV off on average, and up to 0.9 and 1.2; the surface energy is untested."}, "notes": ["The cut leaves half of one plane on each side, and a face that ends in a whole plane can have very different values.", "The cut breaks 26.8 Bi–Br (3.48 Å) bonds per nm², for the two new faces together.", "The band edges leave out the 4f levels of Ho, which may really lie in the gap and set the ionisation energy or the affinity.", "The slab is bare and stoichiometric. A learned potential (PET-OMat) chose its cut and starting positions, from which r²SCAN relaxed it, with its middle held. A reconstruction may have been missed.", "The remaining notes are on the crystal's structure and ground state.", "Ho is calculated as trivalent, with its 4f electrons held in the core, so their moment and levels are left out. Its PAW file is pslibrary's, regenerated with an added f projector that was set by agreement with VASP.", "The gap in r²SCAN is typically 20 to 30% too narrow, by our tests.", "With spin–orbit coupling a gap in r²SCAN is usually too narrow, so it needn't be nearer the real one than the gap without.", "The ground state's values with spin–orbit coupling are our DFT code's without it, plus the changes that VASP finds in r²SCAN, since our DFT code can't add it with our PAW files that hold 4f electrons in the core."], "caution": "The crystal's structure or ground state is in some doubt; see the notes after the results.", "values": {"surface_energy_J_per_m2": 0.36, "ionisation_energy_eV": 6.99, "electron_affinity_eV": 5.16, "ionisation_energy_hse06_eV": 7.37, "electron_affinity_hse06_eV": 5.05, "gap_at_face_eV": 1.84, "tensile_surface_stress_averaged_over_directions_N_per_m": 0.3, "outer_atoms_move_out_from_slab_middle_A": {"Br": -0.27}}, "structure": {"cell": {"a": 3.867, "c": 9.248}, "sites": [["Ho", "1a", 0, 0, 0], ["Bi", "2h", 0.5, 0.5, 0.2671], ["O", "4i", 0, 0.5, 0.1473], ["Br", "1b", 0, 0, 0.5]], "relaxed_in": "r²SCAN", "starting_structure": "a measured one from the Crystallography Open Database", "slab": {"atoms": 48, "thickness_A": 27.7, "surface_cell": {"a": 5.47, "b": 5.47, "gamma": 90.0}}}, "ground_state": {"method": "r²SCAN", "program": "our DFT code", "energy_above_hull_meV_per_atom": 0, "magnetic_order_without_4f_moments": "none"}, "notes_on_the_results": {"notes": ["The values leave out spin–orbit coupling, which takes the crystal's gap from 1.84 to 1.65 eV, and can move both band edges.", "The remaining notes are on the crystal's structure and ground state.", "The ground state's band edges weren't searched for again with spin–orbit coupling, so its gap with that may be too wide."]}, "run_times": {"this_property": ["The learned potential PET-OMat, first guess at the structure, which DFT may not use (8 atoms): 10 s on 4 vCPUs (AMD EPYC).", "The learned potential PET-OMat, screening and relaxations of candidate slabs, 2 runs (at most 128 atoms): 29 s (1 face) and 4.8 min (14 faces) on 16 vCPUs (AMD EPYC).", "Our DFT code, r²SCAN relaxation in a fixed cell, 4 runs (cell with vacuum): from 14 s (48 atoms, 9 k-points, 2 steps) to 35 s (48 atoms, 10 k-points, 7 steps) on 16 vCPUs (AMD EPYC), summing to 97 s.", "Our DFT code, r²SCAN single point, 5 runs: from 10 s (16 atoms, 48 k-points) to 36 s (32 atoms, 16 k-points, cell with vacuum) on 4 vCPUs (AMD EPYC), summing to 1.8 min.", "Our DFT code, r²SCAN single point, 3 runs (cell with vacuum): from 20 s (32 atoms, 12 k-points) to 27 s (48 atoms, 12 k-points) on 16 vCPUs (AMD EPYC), summing to 68 s.", "Our DFT code, r²SCAN single point with band energies, 2 runs (48 atoms, cell with vacuum): 34 s (16 k-points, bands at 17 k-points) and 42 s (12 k-points, bands at 21 k-points) on 16 vCPUs (AMD EPYC).", "Our DFT code, r²SCAN single point with band energies, 2 runs (8 atoms, bands at 1 k-point): 6 s (72 k-points) and 6 s (64 k-points) on 4 vCPUs (AMD EPYC).", "Our DFT code, HSE06 single point with band energies (8 atoms, 72 k-points, bands at 2 k-points): 50 s on 16 vCPUs (AMD EPYC).", "Our DFT code, HSE06 single point, 2 runs (32 atoms, cell with vacuum): 3.0 min (9 k-points) and 3.5 min (4 k-points) on 16 vCPUs (AMD EPYC).", "Together these used 4.6 vCPU-hours.", "These runs were for 2 cuts of its faces together."]}}